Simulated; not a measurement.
{"material": "amorphous SiO₂/largely crystalline HfO₂ with an oxide layer of 50% Ta and 50% V", "family": "dipole layers between amorphous silica and largely crystalline hafnia", "design": {"dopant": "Ta", "codopant": "V", "share": 50}, "added_cations_1e14_per_cm2": {"Ta": 3.63, "V": 3.63}, "method": "Learned potentials made this structure. NEP89 quenched the two films, and PET-MAD relaxed them, and then, with every mass set to 25 u, melted the middle of the stack at 5000 K, held it at 3200 K for 4.5 ps, cooled it to 1400 K in 9 ps and then to 100 K, and relaxed it. r²SCAN at 500 eV (PAW, Γ point, dipole correction) then relaxed it for up to 12 steps, towards 0.12 eV/Å. Atoms tagged 0 stayed where the potentials put them, and those tagged 2 moved as one body. The undoped stacks' and crystalline oxides' values were calculated beforehand in the DFT code, with the same PAW files. A threshold shift is the vacuum step of a blank, which is the same stack with a layer of HfO₂, less this stack's.", "check_against_measurements": "This method missed its check: for six elements, differences between mean shifts were 0.32 V off, where 0.25 was allowed and predicting no change gives 0.44. That supports a large change's direction, and not its size. The other quantities are unchecked. No measured shift was compared for V.", "limits": "There is no silicon channel, gate metal or fixed charge, and the layer was put at the interface by hand. The potentials have no explicit long-range electrostatics. PET-MAD's energies favour large dipoles more than r²SCAN's do, so it probably exaggerates differences between layers. The slab's free faces can set its gap. The melt's height is fixed by an assumed volume for each oxide, which the added thickness mostly repeats.", "note": "This is one small glass. Its step scatters from glass to glass by 0.6 to 1.2 V, depending on the layer, so only the mean of many is a prediction. A state's shares are as the DFT code divides it among the atoms, and another division would give other shares.", "zero_of_the_shifts": "The blank only adds HfO₂ to HfO₂, which should shift nothing, yet its vacuum step lies 0.26 ± 0.05 V from that of the stack with no layer, for an unknown cause. So the zero of these shifts is unsure by about that much, and those from the blank were mostly more negative than the measured ones.", "threshold_shift_of_all_cells_V": {"mean": -0.324, "standard_error": 0.056, "cells": 124, "mean_from_the_stack_with_no_layer": -0.07}, "r2SCAN": {"vacuum_step_hafnia_less_silica_eV": -1.888, "slab_gap_eV": 2.069, "highest_filled_state_shares": {"Si": 0.0, "O": 0.95, "Hf": 0.02, "Ta": 0.02, "V": 0.01}, "lowest_empty_state_shares": {"Si": 0.0, "O": 0.24, "Hf": 0.03, "Ta": 0.0, "V": 0.73}, "threshold_shift_V": -0.514, "largest_force_left_eV_per_angstrom": 0.107, "dopants": {"Ta": {"effective_coordination_number": 4.95, "oxygen_bond_angstrom": 1.937, "share_of_its_oxygens_on_Si": 0.06, "share_of_its_oxygens_on_Hf": 0.35}, "V": {"effective_coordination_number": 3.94, "oxygen_bond_angstrom": 1.73, "share_of_its_oxygens_on_Si": 0.0, "share_of_its_oxygens_on_Hf": 0.53}}, "Si_O_Si_bridges": 47, "oxygens_on_one_Si": 2, "O_O_bonds": 0}, "structure_from_the_learned_potentials": {"cell_angstrom": [10.5, 10.5, 30.0], "elements": "Si O O O O O Si Si Si O O Si O O O O Si O Si O O Si Si O O O Si O O Si O O Si Si O Si O Si O O Si Si Si O O O O O Si O O O O O O O O O Si O O O Si O Si O Si O O O Si O Hf Hf Hf O O O O O O O O O O O O Hf Hf Hf O O Hf Hf Hf O Hf Hf O Hf Hf O O O O O Hf O O O Hf Hf O Hf O O O Hf O Hf O O O O O O O O Hf O O O O O O Hf Hf Hf O Hf O O O O O O O O Ta Ta V O V Ta O O O O O V O Ta O O O O O O O V O O", "tags": "1110001011101001010110000001010001111000110010010101001010110110100101012222112221122111111211222121212111221111211122122111122222122121222111221111111111111111111111111111", "positions_angstrom": [[9.352, 5.622, 11.362], [9.017, 5.15, 9.87], [4.196, 10.087, 9.862], [1.648, 9.165, 5.674], [3.771, 7.743, 5.296], [7.476, 1.032, 5.937], [2.784, 2.108, 12.113], [8.667, 5.42, 8.35], [6.546, 5.033, 11.825], [2.118, 0.636, 12.26], [6.301, 3.835, 10.743], [5.131, 8.196, 6.083], [10.245, 9.529, 12.386], [7.151, 5.95, 8.23], [3.136, 3.356, 7.239], [6.344, 6.58, 11.311], [9.757, 3.975, 6.328], [8.134, 4.997, 12.27], [4.71, 3.02, 7.211], [4.1, 2.25, 11.167], [1.889, 4.403, 9.424], [0.182, 9.459, 6.29], [2.316, 7.725, 5.992], [6.136, 0.165, 7.959], [9.752, 8.157, 5.953], [8.655, 4.036, 7.516], [6.038, 0.501, 6.4], [2.073, 8.965, 11.175], [9.465, 2.635, 5.522], [1.714, 4.462, 11.068], [4.958, 1.707, 6.273], [1.26, 6.576, 5.573], [10.224, 6.617, 6.138], [3.653, 8.872, 10.823], [3.267, 2.948, 13.466], [5.452, 2.526, 10.302], [5.59, 3.256, 16.583], [5.891, 5.716, 7.241], [1.317, 1.88, 8.541], [0.708, 3.971, 7.045], [5.798, 10.32, 9.501], [3.84, 4.532, 13.287], [0.189, 0.71, 8.7], [9.818, 6.382, 7.709], [7.53, 8.758, 12.433], [0.458, 9.828, 7.866], [9.933, 0.17, 5.574], [6.284, 1.129, 10.358], [9.016, 1.282, 6.29], [1.556, 2.906, 11.452], [6.062, 6.858, 6.067], [0.242, 0.317, 10.264], [9.345, 1.273, 7.911], [4.539, 5.926, 8.133], [3.666, 7.492, 9.974], [2.402, 7.455, 7.602], [9.379, 7.234, 11.465], [9.585, 5.311, 5.4], [1.011, 10.144, 11.538], [2.979, 5.051, 11.959], [4.741, 8.423, 7.654], [4.816, 8.656, 11.964], [9.112, 8.348, 12.603], [5.104, 2.772, 8.756], [6.329, 8.206, 11.468], [5.697, 9.625, 5.577], [1.774, 3.389, 8.11], [0.376, 5.173, 11.626], [5.662, 4.224, 6.642], [8.33, 0.751, 14.631], [3.788, 7.325, 8.409], [6.551, 8.972, 10.031], [4.383, 4.548, 24.264], [7.883, 9.8, 24.282], [6.133, 1.883, 23.167], [7.883, 0.768, 22.89], [2.657, 7.385, 21.033], [0.719, 1.953, 19.298], [6.135, 8.506, 24.652], [4.384, 3.295, 22.679], [7.887, 8.549, 22.697], [8.189, 4.009, 16.283], [4.422, 7.123, 19.19], [6.131, 5.695, 24.697], [6.13, 0.449, 24.703], [7.885, 7.645, 19.087], [6.19, 2.195, 21.003], [2.595, 5.999, 19.374], [4.327, 8.731, 20.45], [6.303, 6.346, 19.259], [6.201, 7.539, 21.045], [4.383, 0.767, 22.882], [9.717, 6.188, 19.194], [0.828, 3.564, 20.559], [4.382, 9.802, 24.279], [0.883, 0.769, 22.883], [0.883, 4.549, 24.27], [7.754, 3.72, 20.598], [4.385, 8.547, 22.696], [4.155, 4.675, 16.65], [7.882, 4.547, 24.268], [4.403, 1.752, 19.135], [2.633, 0.452, 24.7], [3.349, 0.727, 15.091], [7.284, 2.839, 18.856], [0.838, 4.857, 18.992], [2.635, 7.138, 23.176], [9.63, 3.256, 24.643], [1.114, 6.968, 14.967], [6.059, 9.947, 20.326], [4.331, 3.381, 20.488], [0.955, 8.661, 20.64], [9.636, 8.508, 24.653], [7.845, 8.897, 20.62], [9.583, 4.688, 20.772], [3.623, 9.596, 18.604], [7.884, 6.023, 22.884], [9.632, 1.886, 23.171], [6.0, 4.794, 20.586], [9.634, 7.139, 23.178], [2.635, 5.696, 24.697], [3.914, 4.437, 18.745], [2.651, 9.918, 20.883], [9.626, 7.464, 20.97], [2.642, 2.144, 20.986], [2.634, 3.256, 24.635], [0.878, 3.296, 22.686], [9.634, 0.451, 24.704], [2.633, 1.885, 23.166], [7.882, 3.296, 22.682], [2.611, 4.64, 20.881], [9.633, 5.696, 24.698], [0.885, 6.02, 22.883], [2.542, 0.782, 17.283], [0.883, 8.546, 22.696], [6.31, 1.039, 18.992], [0.883, 9.802, 24.278], [6.134, 7.138, 23.176], [6.132, 3.254, 24.636], [2.522, 0.772, 19.36], [2.714, 6.177, 17.212], [5.77, 10.094, 17.561], [4.384, 6.021, 22.879], [2.633, 8.508, 24.65], [7.366, 1.33, 17.103], [5.525, 10.133, 15.173], [9.619, 6.627, 17.108], [8.378, 9.02, 16.409], [7.177, 10.434, 15.971], [4.068, 10.091, 16.586], [7.025, 3.957, 17.329], [3.733, 5.229, 14.731], [9.864, 0.672, 19.88], [9.88, 7.948, 15.855], [0.655, 10.102, 19.19], [5.986, 5.58, 17.342], [1.061, 8.471, 16.938], [9.48, 2.11, 20.98], [7.953, 5.086, 18.894], [2.143, 7.454, 16.175], [3.566, 8.456, 15.845], [1.994, 1.839, 15.713], [0.719, 1.788, 14.149], [0.118, 9.76, 15.011], [0.964, 7.32, 19.18], [0.13, 1.402, 16.49], [8.332, 0.166, 19.272], [9.193, 7.678, 14.084], [2.573, 3.417, 16.367], [10.058, 0.825, 14.987], [5.439, 4.684, 12.953], [9.745, 10.012, 21.17]]}, "structure_after_r2SCAN": {"cell_angstrom": [10.5, 10.5, 30.0], "elements": "Si O O O O O Si Si Si O O Si O O O O Si O Si O O Si Si O O O Si O O Si O O Si Si O Si O Si O O Si Si Si O O O O O Si O O O O O O O O O Si O O O Si O Si O Si O O O Si O Hf Hf Hf O O O O O O O O O O O O Hf Hf Hf O O Hf Hf Hf O Hf Hf O Hf Hf O O O O O Hf O O O Hf Hf O Hf O O O Hf O Hf O O O O O O O O Hf O O O O O O Hf Hf Hf O Hf O O O O O O O O Ta Ta V O V Ta O O O O O V O Ta O O O O O O O V O O", "tags": "1110001011101001010110000001010001111000110010010101001010110110100101012222112221122111111211222121212111221111211122122111122222122121222111221111111111111111111111111111", "positions_angstrom": [[9.328, 5.629, 11.38], [8.997, 5.182, 9.88], [4.174, 10.106, 9.846], [1.648, 9.165, 5.674], [3.771, 7.743, 5.296], [7.476, 1.032, 5.937], [2.759, 2.17, 12.127], [8.667, 5.42, 8.35], [6.527, 5.049, 11.819], [2.064, 0.71, 12.311], [6.295, 3.844, 10.746], [5.131, 8.196, 6.083], [10.229, 9.557, 12.366], [7.151, 5.95, 8.23], [3.136, 3.356, 7.239], [6.349, 6.596, 11.297], [9.757, 3.975, 6.328], [8.109, 4.999, 12.283], [4.71, 3.02, 7.211], [4.108, 2.29, 11.225], [1.869, 4.438, 9.392], [0.182, 9.459, 6.29], [2.316, 7.725, 5.992], [6.136, 0.165, 7.959], [9.752, 8.157, 5.953], [8.655, 4.036, 7.516], [6.038, 0.501, 6.4], [2.086, 9.026, 11.214], [9.465, 2.635, 5.522], [1.689, 4.5, 11.025], [4.958, 1.707, 6.273], [1.26, 6.576, 5.573], [10.224, 6.617, 6.138], [3.645, 8.892, 10.813], [3.156, 3.098, 13.478], [5.442, 2.536, 10.309], [5.435, 3.659, 16.56], [5.891, 5.716, 7.241], [1.317, 1.88, 8.541], [0.708, 3.971, 7.045], [5.778, 10.332, 9.49], [3.788, 4.666, 13.24], [0.189, 0.71, 8.7], [9.818, 6.382, 7.709], [7.512, 8.826, 12.357], [0.458, 9.828, 7.866], [9.933, 0.17, 5.574], [6.259, 1.129, 10.368], [9.016, 1.282, 6.29], [1.563, 2.942, 11.393], [6.062, 6.858, 6.067], [0.243, 0.335, 10.266], [9.345, 1.273, 7.911], [4.539, 5.926, 8.133], [3.637, 7.51, 9.971], [2.402, 7.455, 7.602], [9.372, 7.234, 11.527], [9.585, 5.311, 5.4], [1.004, 10.188, 11.553], [2.951, 5.126, 11.888], [4.741, 8.423, 7.654], [4.811, 8.666, 11.946], [9.078, 8.409, 12.586], [5.104, 2.772, 8.756], [6.316, 8.222, 11.43], [5.697, 9.625, 5.577], [1.774, 3.389, 8.11], [0.348, 5.162, 11.627], [5.662, 4.224, 6.642], [8.234, 1.184, 14.603], [3.788, 7.325, 8.409], [6.516, 8.966, 9.986], [4.2, 5.013, 24.212], [7.7, 10.266, 24.231], [5.949, 2.349, 23.116], [7.7, 1.234, 22.838], [2.483, 7.834, 20.986], [0.544, 2.378, 19.244], [5.951, 8.972, 24.6], [4.2, 3.76, 22.628], [7.703, 9.015, 22.645], [8.019, 4.455, 16.229], [4.24, 7.556, 19.142], [5.947, 6.161, 24.645], [5.946, 0.915, 24.652], [7.7, 8.081, 19.043], [6.015, 2.648, 20.956], [2.426, 6.425, 19.338], [4.16, 9.168, 20.399], [6.12, 6.777, 19.194], [6.022, 7.986, 20.99], [4.2, 1.233, 22.83], [9.551, 6.612, 19.175], [0.662, 3.994, 20.501], [4.199, 10.268, 24.228], [0.699, 1.234, 22.831], [0.699, 5.015, 24.218], [7.569, 4.168, 20.55], [4.202, 9.013, 22.644], [4.007, 5.066, 16.597], [7.698, 5.013, 24.216], [4.242, 2.181, 19.084], [2.449, 0.918, 24.648], [3.244, 1.007, 15.013], [7.124, 3.266, 18.814], [0.674, 5.281, 18.95], [2.451, 7.603, 23.125], [9.446, 3.721, 24.591], [1.022, 7.368, 14.923], [5.883, 10.393, 20.276], [4.161, 3.814, 20.437], [0.788, 9.109, 20.587], [9.452, 8.974, 24.601], [7.661, 9.332, 20.568], [9.406, 5.126, 20.722], [3.491, 10.025, 18.557], [7.7, 6.489, 22.832], [9.449, 2.352, 23.12], [5.822, 5.245, 20.541], [9.451, 7.604, 23.126], [2.451, 6.162, 24.646], [3.75, 4.856, 18.703], [2.476, 10.367, 20.809], [9.44, 7.916, 20.922], [2.464, 2.585, 20.914], [2.451, 3.722, 24.583], [0.695, 3.761, 22.634], [9.45, 0.917, 24.652], [2.45, 2.35, 23.114], [7.699, 3.762, 22.631], [2.443, 5.085, 20.846], [9.449, 6.162, 24.646], [0.701, 6.486, 22.832], [2.453, 1.191, 17.196], [0.7, 9.012, 22.644], [6.139, 1.468, 18.928], [0.699, 10.268, 24.227], [5.95, 7.604, 23.124], [5.948, 3.72, 24.585], [2.356, 1.207, 19.279], [2.553, 6.557, 17.157], [5.674, 10.469, 17.52], [4.201, 6.486, 22.827], [2.45, 8.974, 24.598], [7.196, 1.773, 17.044], [5.445, 10.52, 15.129], [9.482, 7.021, 17.095], [8.283, 9.432, 16.378], [7.073, 10.846, 15.939], [3.964, 10.461, 16.547], [6.868, 4.384, 17.292], [3.654, 5.47, 14.625], [9.693, 1.107, 19.841], [9.746, 8.315, 15.829], [0.469, 10.534, 19.127], [5.807, 5.998, 17.285], [0.932, 8.87, 16.902], [9.311, 2.549, 20.924], [7.769, 5.52, 18.842], [2.023, 7.862, 16.141], [3.495, 8.799, 15.838], [1.93, 2.207, 15.571], [0.615, 2.113, 14.042], [-0.029, 10.087, 14.913], [0.794, 7.752, 19.145], [0.078, 1.763, 16.396], [8.155, 0.603, 19.236], [9.069, 7.854, 14.115], [2.452, 3.774, 16.302], [9.957, 1.178, 14.919], [5.392, 4.725, 12.931], [9.578, 10.46, 21.134]]}, "run_times": ["melt and quench of 2 cells with the learned potential PET-MAD, 64 runs (172 atoms): 1,992 to 7,139 s each on 4 vCPUs (AMD EPYC, Intel Xeon).", "r²SCAN relaxation, 128 runs (172 atoms): 123 to 1,000 s each on 16 vCPUs (AMD EPYC, Intel Xeon).", "HSE06 single point, 4 runs (172 atoms): 624 to 1,039 s each on 16 vCPUs (AMD EPYC, Intel Xeon)."]}